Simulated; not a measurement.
{"formula": "CoSbS", "space_group": "Pca2_1", "property": "effective masses", "method": {"name": "r²SCAN without spin–orbit coupling or phonons, as the bare bands' conductivity masses, averaged over each edge's carriers at 300 K", "program": "The DFT code and BoltzTraP2 26.3.1", "known_error": "We have no test on the edges of a gap that may lie between d levels, whose masses depend strongly on the functional."}, "notes": ["A carrier's mass is the harmonic mean over directions.", "The distance to the next band is the least at one k-point, among the states within 0.1 eV of the edge.", "Spin–orbit coupling on its heavy atoms can change the masses markedly.", "Coordinates of k are in the reciprocal axes of the conventional cell."], "caution": "Some of these results are doubtful; see the notes after them.", "values": {"electron_mass_mₑ": 1.9, "electron_masses_by_direction_mₑ": {"along b": 1.6, "along a": 1.9, "along c": 2.4}, "electron_density_of_states_mass_mₑ": 3.7, "effective_density_of_conduction_states_at_300_K_per_cm3": 1.8e+20, "conduction_bottom_at": "near k = (0, 0.06, 0)", "distance_to_the_next_conduction_band_eV": 0.0, "hole_mass_mₑ": 0.71, "hole_masses_by_direction_mₑ": {"along b": 0.43, "along a": 0.91, "along c": 1.2}, "hole_density_of_states_mass_mₑ": 2.2, "effective_density_of_valence_states_at_300_K_per_cm3": 8.3e+19, "valence_top_at": "near k = (0.3, 0.29, 0)", "distance_to_the_next_valence_band_eV": 0.19}, "structure": {"cell": {"a": 5.845, "b": 5.831, "c": 5.847}, "sites": [["Co", "4a", 0.0148, 0.2261, 0], ["Sb", "4a", 0.1222, 0.6323, 0.1186], ["S", "4a", 0.1236, 0.1214, 0.3722]], "relaxed_in": "r²SCAN", "starting_structure": "a calculated one from the Alexandria database"}, "ground_state": {"method": "r²SCAN", "program": "dft", "energy_above_hull_meV_per_atom": 29, "magnetic_order": "none"}, "notes_on_the_results": {"notes": ["The gap of these bands, 0.74 eV, is well under HSE06's with spin–orbit coupling, 1.27, but HSE06 can overstate the gaps of such compounds, so either may be the nearer.", "The remaining notes are on the crystal's structure and ground state.", "The crystal lies 29 meV per atom above another structure of this formula, a measured one (COD 9004094) in space group Pbca.", "Without spin–orbit coupling, a narrow gap in r²SCAN of a compound of Sb, Te, Hg or Tl can be too wide as well as too narrow."]}, "run_times": {"this_property": ["r²SCAN single point with band energies, 2 runs (12 atoms, 108 k-points): 8 s (bands at 2 k-points) and 15 s (bands at 54 k-points) on 4 vCPUs (AMD EPYC).", "r²SCAN single point with band energies, 5 runs (12 atoms, 108 k-points): from 17 s (bands at 258 k-points) to 40 s (bands at 320 k-points) on 16 vCPUs, summing to 2.0 min.", "BoltzTraP2, band interpolation and Boltzmann transport (12 atoms, 8 bands, 805 irreducible k-points): 26 s on 4 vCPUs (Intel Xeon).", "Together these used 36 vCPU-minutes."]}}